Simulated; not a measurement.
{"formula": "Na3Ce2ScS6", "space_group": "C2/m", "property": "effective masses", "method": {"name": "r²SCAN without spin–orbit coupling or phonons, as the bare bands' conductivity masses, averaged over each edge's carriers at 300 K", "program": "The DFT code and BoltzTraP2 26.3.1", "known_error": "We have no test on magnets or on bands as narrow as its holes', whose masses depend strongly on the functional, and whose real carriers often hop as small polarons."}, "notes": ["A carrier's mass is the harmonic mean over directions.", "The distance to the next band is the least at one k-point, among the states within 0.1 eV of the edge.", "A density-of-states mass is that of one band with both spins which would hold as many carriers.", "The moments are held in their order, which a real crystal may have lost at 300 K. Another order, even of nearly the same energy, can halve or double a heavy mass.", "Values are capped at 50 mₑ. A heavier mass is only rough, and the interpolation's noise can make it far too light.", "Coordinates of k are in the reciprocal axes of the conventional cell.", "The remaining notes are on the crystal's structure and ground state.", "r²SCAN leaves the 4f electron of trivalent Ce at the Fermi level, which can make an insulator a metal. A partly filled 4f shell has several states in r²SCAN, and a calculation can end in one that is up to 0.1 eV per atom above the lowest.", "Beside the open 4f shell of trivalent Ce, Eu or Yb, the gap in r²SCAN usually opens at the 4f levels, and was 4 to 8 times too narrow in our tests on five oxides.", "r²SCAN can choose the wrong magnetic order, or give one to a crystal that really has none."], "caution": "Some of these results are doubtful; see the notes after them.", "values": {"electron_mass_mₑ": 1.1, "electron_masses_by_direction_mₑ": {"at 4° from [101]": 0.96, "along b": 1.0, "at 4° from [10−1]": 1.3}, "electron_density_of_states_mass_mₑ": 0.94, "effective_density_of_conduction_states_at_300_K_per_cm3": 2.3e+19, "conduction_bottom_at": "zone-boundary point k = (0, 1, 0)", "distance_to_the_next_conduction_band_of_its_spin_eV": 0.19, "distance_to_the_conduction_bottom_of_the_other_spin_eV": 0.11, "hole_mass_mₑ": 40, "hole_masses_by_direction_mₑ": {"along a": 27, "along b": 28, "normal to the ab plane": "over 50"}, "hole_density_of_states_mass_mₑ": 14, "effective_density_of_valence_states_at_300_K_per_cm3": 1.3e+21, "valence_top_at": "Γ", "distance_to_the_next_valence_band_of_its_spin_eV": 0.0, "distance_to_the_valence_top_of_the_other_spin_eV": 2.05}, "structure": {"cell": {"a": 6.995, "b": 12.124, "c": 7.01, "beta": 109.51}, "sites": [["Na", "2a", 0, 0, 0], ["Na", "4g", 0, 0.3345, 0], ["Ce", "4h", 0, 0.1667, 0.5], ["Sc", "2d", 0, 0.5, 0.5], ["S", "4i", 0.2643, 0, 0.7256], ["S", "8j", 0.2324, 0.3441, 0.7294]], "relaxed_in": "r²SCAN", "starting_structure": "a calculated one from the Alexandria database"}, "ground_state": {"method": "r²SCAN", "program": "dft", "energy_above_hull_meV_per_atom": 23, "magnetic_order": "ferromagnetic", "kind_of_order_is_decided_in_this_method": false}, "notes_on_the_results": {"notes": ["Holes, whose edge lies at Γ: 27.4 mₑ along a, 27.7 along b and 540 normal to the ab plane, with a harmonic mean of 40.3. Their density-of-states mass, that of one band with both spins which would hold as many carriers as all their valleys do, is 13.8 mₑ. At the edge's own wavevector, the next band of its spin lies 0.11 eV lower. Among the states within 0.1 eV of the edge, that vertical distance falls to zero. The other spin's edge lies about 2.05 eV lower.", "The gap of these bands, 0.58 eV, is well under HSE06's, 2.75, so their edges may be other states than the real ones, or have other shapes.", "The conduction band may be cerium's 4f, which r²SCAN misplaces.", "The remaining notes are on the crystal's structure and ground state.", "The magnetic order is undecided, since the lowest states are too close to rank with confidence.", "The magnetic order is in doubt, since the runs that ranked the orders may have filled the orbitals differently."]}, "run_times": {"this_property": ["r²SCAN single point with band energies, 6 runs (12 atoms, 135 k-points, spin-polarised): from 4.3 min (bands at 64 k-points) to 5.5 min (bands at 320 k-points) on 16 vCPUs (Intel Xeon), summing to 31 min.", "BoltzTraP2, band interpolation and Boltzmann transport (12 atoms, 11 bands, 583 irreducible k-points): 10 s on 4 vCPUs (AMD EPYC).", "Together these used 8.3 vCPU-hours."]}}